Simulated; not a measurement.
{"formula": "SiBr3", "space_group": "C2/m", "property": "effective masses", "method": {"name": "r²SCAN+rVV10 without spin–orbit coupling or phonons, as the bare bands' conductivity masses, averaged over each edge's carriers at 300 K", "program": "The DFT code and BoltzTraP2 26.3.1"}, "notes": ["A carrier's mass is the harmonic mean over directions.", "The distance to the next band is the least at one k-point, among the states within 0.1 eV of the edge.", "Coordinates of k are in the reciprocal axes of the conventional cell.", "The remaining notes are on the crystal's structure and ground state.", "In a crystal of molecules, the gap in r²SCAN+rVV10 was typically 35 to 45% narrower than by G₀W₀ in our tests."], "caution": "Some of these results are doubtful; see the notes after them.", "structure": {"cell": {"a": 6.578, "b": 11.38, "c": 7.425, "beta": 107.92}, "sites": [["Si", "4i", 0.0494, 0, 0.1644], ["Br", "4i", 0.2435, 0, 0.7506], ["Br", "8j", 0.24, 0.1593, 0.2691]], "relaxed_in": "r²SCAN+rVV10", "starting_structure": "a measured one from the Crystallography Open Database"}, "values": {"electron_mass_mₑ": 1.0, "electron_masses_by_direction_mₑ": {"at 4° from the normal to the bc plane": 0.82, "along b": 0.91, "at 4° from c": 1.8}, "electron_density_of_states_mass_mₑ": 1.7, "effective_density_of_conduction_states_at_300_K_per_cm3": 5.6e+19, "conduction_bottom_at": "near k = (0.64, 0, −0.06)", "distance_to_the_next_conduction_band_eV": 0.38, "hole_mass_mₑ": 3.1, "hole_masses_by_direction_mₑ": {"at 6° from c": 1.2, "at 6° from the normal to the bc plane": 10, "along b": 15}, "hole_density_of_states_mass_mₑ": 8.5, "effective_density_of_valence_states_at_300_K_per_cm3": 6.2e+20, "valence_top_at": "near k = (0.31, 0, 0.35)", "distance_to_the_next_valence_band_eV": 0.15}, "ground_state": {"method": "r²SCAN+rVV10", "program": "dft", "energy_above_hull_meV_per_atom": 5, "magnetic_order": "none"}, "notes_on_the_results": {"on_the_method": {"known_error": "We have no test on crystals of molecules or on bands as narrow as its holes', whose masses depend strongly on the functional, and whose real carriers often hop as small polarons."}}, "run_times": {"this_property": ["r²SCAN+rVV10 single point with band energies, 5 runs (8 atoms, 36 k-points): from 5 s (bands at 63 k-points) to 11 s (bands at 293 k-points) on 16 vCPUs (AMD EPYC), summing to 38 s.", "r²SCAN+rVV10 single point with band energies (8 atoms, 36 k-points, bands at 2 k-points): 8 s on 4 vCPUs (AMD EPYC).", "BoltzTraP2, band interpolation and Boltzmann transport (8 atoms, 5 bands, 575 irreducible k-points): 5 s on 4 vCPUs (Intel Xeon).", "Together these used 11 vCPU-minutes."]}}